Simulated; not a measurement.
{"formula": "Sc3PdCu8", "space_group": "P3m1", "property": "electric field gradients and quadrupole couplings", "method": {"name": "r²SCAN", "program": "our DFT code", "known_error": "In our tests on 74 crystals, 83 quadrupole couplings of various elements lay typically 10% from the measured ones, and within 25% four times in five, though small ones can be far off."}, "notes": ["The gradients are for atoms at rest. Vzz is the tensor's principal value of largest size. A coupling is the size of eQVzz/h, for the isotope's tabulated quadrupole moment Q (Stone, IAEA, INDC(NDS)-0833, 2021). A site's number counts its element's sites in the structure's order.", "The gradient at Pd is what is left of large parts that cancel. In our repeats of gradients over 0.3 × 10²¹ V/m² that passed our other checks, our DFT code's and VASP's sizes differed by over a quarter at 3 of 36 sites of Pd and 12 of 55 of Pt."], "caution": "Some of these results are doubtful; see the notes after them.", "values": {"sites": {"Sc1": {"Vzz_1e21_V_per_m2": 0.87, "asymmetry": 0.0, "isotope": "45Sc", "quadrupole_coupling_size_MHz": 4.61, "highest_NQR_line_MHz": 0.988}, "Sc2": {"Vzz_1e21_V_per_m2": -0.87, "asymmetry": 0.0, "isotope": "45Sc", "quadrupole_coupling_size_MHz": 4.63, "highest_NQR_line_MHz": 0.992}, "Sc3": {"Vzz_1e21_V_per_m2": -0.94, "asymmetry": 0.0, "isotope": "45Sc", "quadrupole_coupling_size_MHz": 5.0, "highest_NQR_line_MHz": 1.07}, "Pd": {"Vzz_1e21_V_per_m2": 1.23, "asymmetry": 0.0, "isotope": "105Pd", "quadrupole_coupling_size_MHz": 19.7, "highest_NQR_line_MHz": 5.9}, "Cu1": {"Vzz_1e21_V_per_m2": -4.2, "asymmetry": 0.0, "Vzz_axis": "along c", "isotope": "63Cu", "quadrupole_coupling_size_MHz": 22.4, "highest_NQR_line_MHz": 11.2}, "Cu2": {"Vzz_1e21_V_per_m2": -1.99, "asymmetry": 0.0, "Vzz_axis": "along c", "isotope": "63Cu", "quadrupole_coupling_size_MHz": 10.6, "highest_NQR_line_MHz": 5.28}, "Cu3": {"Vzz_1e21_V_per_m2": -2.77, "asymmetry": 0.85, "Vzz_axis": "at 30° to its shortest bond (to Cu)", "isotope": "63Cu", "quadrupole_coupling_size_MHz": 14.7, "highest_NQR_line_MHz": 8.19}, "Cu4": {"Vzz_1e21_V_per_m2": -3.52, "asymmetry": 0.06, "Vzz_axis": "at 30° to its shortest bond (to Cu)", "isotope": "63Cu", "quadrupole_coupling_size_MHz": 18.7, "highest_NQR_line_MHz": 9.37}}}, "structure": {"cell": {"a": 4.915, "c": 8.09}, "sites": [["Sc", "1a", 0, 0, 0], ["Sc", "1a", 0, 0, 0.3955], ["Sc", "1b", "1/3", "2/3", 0.5582], ["Pd", "1b", "1/3", "2/3", 0.9095], ["Cu", "1c", "2/3", "1/3", 0.456], ["Cu", "1c", "2/3", "1/3", 0.962], ["Cu", "3d", 0.4968, 0.5032, 0.2105], ["Cu", "3d", 0.8336, 0.1664, 0.7121]], "relaxed_in": "r²SCAN", "starting_structure": "a calculated one from the Alexandria database"}, "ground_state": {"method": "r²SCAN", "program": "our DFT code", "energy_above_hull_meV_per_atom": 22, "magnetic_order": "none"}, "notes_on_the_results": {"notes": ["By Löwdin's projections, Cu1's d orbitals hold 9.73 electrons, and dxy + dx²−y² − (dxz + dyz)/2 − dz² is −0.02, with z along the axis of Vzz; Cu3's d orbitals hold 9.74 electrons, and dxy + dx²−y² − (dxz + dyz)/2 − dz² is −0.01, with z along the axis of Vzz; Cu4's d orbitals hold 9.73 electrons, and dxy + dx²−y² − (dxz + dyz)/2 − dz² is −0.01, with z along the axis of Vzz. These counts move charge from anions to cations, so they compare only between sites with like neighbours, and to about 0.03 electron. A positive imbalance makes Vzz more positive, but uneven p orbitals, which aren't counted, often outweigh it.", "At Sc1, Sc2, Sc3 and Pd, a coarser mesh of k-points may change the gradient by up to a quarter, or by 0.04 × 10²¹ V/m² where it is small.", "Where the asymmetry is near 1, Vzz's sign and axis say little."]}, "run_times": {"this_property": ["Our DFT code, r²SCAN single point with electric field gradients (12 atoms, 1,352 k-points): 34 s on 16 vCPUs (AMD EPYC).", "Our DFT code, r²SCAN single point with electric field gradients (12 atoms, 600 k-points): 59 s on 4 vCPUs (AMD EPYC).", "Our DFT code, r²SCAN single point (12 atoms, 600 k-points): 77 s on 4 vCPUs (AMD EPYC).", "Together these used 18 vCPU-minutes."]}}